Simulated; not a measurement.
{"formula": "Y12Cu5In", "space_group": "Immm", "property": "optical response and colour of a metal", "method": {"name": "r²SCAN", "program": "dft", "known_error": "In our tests on 21 metals, its reflectance near 633 nm missed the measured one by 4 percentage points in the median, but by 19 to 28 in copper, TiN and AuAl₂, and in an earlier test by 38 in VN."}, "notes": ["The spectrum is that of independent particles, without local fields or spin–orbit coupling. The free electrons' damping isn't calculated, but taken as 0.1 eV. The transitions between bands are smeared by 0.1 eV, and their lifetimes, which would smooth peaks and dips, are left out.", "A reflectance is a flat surface's at normal incidence, and the colour is that of its mirror reflection in daylight. They and ε are means over polarisations. The film is free-standing and has that mean ε, and the sunlight is AM1.5G. The sphere is far smaller than the wavelength, and a value for a range is a mean over photon energy.", "r²SCAN puts the filled d bands of Cu too high, so any transitions from them begin too low, in a true metal by some tenths of an eV.", "The lowest plasmon is taken as the first energy at which ε₁ rises through zero with an ε₂ under 2, or under 5 if that zero is sharp. The strongest peak of energy loss can lie far higher. Over 8 eV ε₁ often grazes zero, so the plasmon can be many eV wide, and another zero could have counted. Its energy hasn't been tested against measurement."], "values": {"unscreened_plasma_energy_of_free_electrons_eV": 1.55, "least_unscreened_plasma_energy_over_polarisations_eV": 1.28, "polarisation_of_plasmon_and_onset": "along c", "lowest_plasmon_eV": 12.35, "interband_onset_eV": null, "reflectance_percent": {"450 nm": 50, "550 nm": 52, "633 nm": 59, "650 nm": 60}, "permittivity_at_633_nm": {"ε1": -6.4, "ε2": 16}, "interband_ε2": {"0.5 eV": 69, "0.75 eV": 50, "1 eV": 36, "1.25 eV": 31, "1.5 eV": 25, "2 eV": 15, "3 eV": 8.3, "5 eV": 5.4}, "plasmonic_quality_−ε1/ε2_at_633_nm": 0.4, "colour_CIELAB": {"L*": 78, "a*": 3, "b*": 3, "C*": 5}, "sunlight_absorbed_by_an_opaque_piece_percent": 42, "daylight_through_a_10_nm_film_percent": 32, "width_of_hyperbolic_range_eV": 0.0, "absorption_of_a_small_sphere_in_water_um2_per_um3": {"400 to 700 nm": 23, "700 to 1350 nm": 5.3}, "mean_interband_ε2_from_800_to_2500_nm": 40}, "structure": {"cell": {"a": 9.519, "b": 9.749, "c": 10.082}, "sites": [["Y", "8l", 0, 0.1917, 0.2235], ["Y", "8m", 0.3024, 0, 0.3225], ["Y", "8n", 0.2859, 0.1806, 0], ["Cu", "2a", 0, 0, 0], ["Cu", "4g", 0, 0.3623, 0], ["Cu", "4j", 0.5, 0, 0.1212], ["In", "2c", 0.5, 0.5, 0]], "relaxed_in": "r²SCAN", "starting_structure": "a calculated one from the Alexandria database"}, "ground_state": {"method": "r²SCAN", "program": "dft", "energy_above_hull_meV_per_atom": 10, "magnetic_order": "none"}, "notes_on_the_results": {"notes": ["The free electrons' plasma energy is 1.55 eV (1.6 along a, 1.3 along b and 1.8 along c). The plasmon is given for light polarised along c, where the crystal conducts best. With the transitions between bands, the lowest plasmon lies at 12.35 eV, where that polarisation's ε₁ rises through zero and ε₂, with the free electrons' part, is 0.40.", "Up to 8 eV, the mean ε₂ of the transitions between bands has a local peak of 4.4 at 7.4 eV. For light polarised along c, the ε₂ of the transitions between bands is already over 1 at 0.3 eV, the lowest energy that is looked at, so no onset is given. A clear window, in which it stays under 1 just above the plasmon, is looked for only where the plasmon lies under 5 eV.", "At 633 nm, depending on the polarisation, it reflects 61% along a, 56% along b and 61% along c, a contrast of 5 points.", "The absorption of a small sphere of it in water has no strong, clear peak between 0.5 and 5 eV, but rises to 86 μm² per μm³ by 5 eV. The sphere's plasmon needs ε₁ near −3.5 and a small ε₂.", "From 0.71 eV to 1.23 eV, ε₁ is negative for one polarisation and positive for another, and that is the widest of several such stretches. But to count as hyperbolic it has to be larger in size than ε₂ in both, and no such range is 0.05 eV wide. Within that stretch it comes nearest at 0.88 eV, where ε is 5.4 + 37i along a, −1.4 + 42i along b and −8.0 + 51i along c."]}, "run_times": {"this_property": ["r²SCAN single point with independent-particle optics (18 atoms, 5×5×5 k-mesh, 310 bands, k·p interpolation between the k-points): 97 s on 16 vCPUs (AMD EPYC)."]}}